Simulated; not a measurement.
{"formula": "Rb2Zn2AsP", "space_group": "P-6m2", "property": "point defect", "of": {"defect": "Al on Zn's site", "site": ["Zn", "1f", "2/3", "1/3", 0.5]}, "method": {"name": "DD-RSH-CAM supercell at one k-point, with the atoms held where r²SCAN+rVV10 left them after a search in PBEsol, and corrected for its size", "program": "VASP 6.6.1, with our DFT code for the band gap and the permittivities, our DFT code for the step to the valence-band top, and pydefect 0.10.1 for the correction", "known_error": "Seventeen donors' levels were 0.19 eV from measured ones on average, but the six deeper than 0.1 eV were 0.4 off and the worst 1.7. Any check of this hybrid's levels against measurement, here or in the notes, used r²SCAN's step from the supercell's highest filled level to the valence-band top. None was repeated with the hybrid's own step, which is used here. That step is calculated in our DFT code, and is taken to be the same in VASP."}, "notes": ["Charges from +1 to −1 were calculated, in a supercell of 54 atoms whose images lie 10.8 Å apart. There, at one mean-value k-point, away from Γ, VASP relaxed twelve defect structures with PBEsol, and then, with r²SCAN+rVV10, the best at each charge that the defect held. A relaxation stops, often at its first step in the second functional, once it is predicted to gain under 4 meV more in the first or 8 meV in the second, and that gain is counted. One that runs out of steps may have up to 50 meV left. The size correction (after Kumagai and Oba) uses a static permittivity of 6.7 to 13.0 by axis. Of two sites it is on the one that is lowest at a charge of +1, by 0.00 eV in PBEsol. Its other charges were started only there, and on another site its levels may differ.", "Only the nearest neighbours are listed, so longer bonds may be left out."], "caution": "The crystal's structure or ground state is in some doubt; see the notes after the results.", "structure": {"cell": {"a": 4.144, "c": 10.777}, "sites": [["Rb", "2g", 0, 0, 0.2472], ["Zn", "1c", "1/3", "2/3", 0], ["Zn", "1f", "2/3", "1/3", 0.5], ["As", "1d", "1/3", "2/3", 0.5], ["P", "1e", "2/3", "1/3", 0]], "relaxed_in": "r²SCAN+rVV10", "starting_structure": "a calculated one from the Open Quantum Materials Database"}, "values": {"host_band_gap_eV": 1.42, "stable_charges": [1, 0], "transition_levels": [{"charges": "+1/0", "above_valence_band_eV": 1.23, "below_conduction_band_eV": 0.19}]}, "ground_state": {"method": "r²SCAN+rVV10", "program": "our DFT code", "energy_above_hull_meV_per_atom": 7, "magnetic_order": "none"}, "notes_on_the_results": {"notes": ["VASP then ran DD-RSH-CAM on three of the defect's structures and on the perfect cell, with the atoms held. Those are the states that were stable in r²SCAN or might become so, and the hybrid hasn't tested any other charge. The valence-band top is the perfect cell's highest level, moved by DD-RSH-CAM's own step from its k-point to the true top, and the gap of 1.4 eV is DD-RSH-CAM's by our DFT code. The step from the perfect cell's highest filled level to the valence-band top is 0.30 eV, by two DD-RSH-CAM runs in our DFT code on r²SCAN+rVV10's structures: the perfect supercell at its one k-point, and the crystal's own cell on a k-mesh. Having only one k-point shifts that level, usually downwards through the exact exchange, and counting the step from it cancels that error. DD-RSH-CAM's share of exact exchange falls from 100% at short range to 13% at long range, which is the inverse of the crystal's electronic permittivity, and is half way between at 0.4 Å.", "As the Fermi level rises through the gap, the defect's charge goes from +1 to 0. (+1/0) lies 1.23 eV above the valence-band top and 0.19 eV below the conduction-band bottom. No negative state was found to be stable in the gap (though the crossing (0/−1) lies only 0.41 eV inside the conduction band).", "Counting from the valence-band top, the study from r²SCAN+rVV10's energies, in HSE06's gap of 1.2 eV, has (+1/0) at 0.93 eV. That puts (+1/0) 0.25 eV below HSE06's conduction-band bottom.", "At a charge of +1, it has 3 As at 2.40 Å, where Zn had 3 As at 2.39 Å. At a charge of 0, with one unpaired electron, it has 3 As at 2.44 Å, where Zn had 3 As at 2.39 Å, and lies 0.3 Å off the site.", "The remaining notes are on the crystal's structure and ground state.", "At its size, the gap in r²SCAN+rVV10 is typically 20 to 40% too narrow, by our tests, and can be under half the real one."]}, "run_times": {"this_property": ["Our DFT code, r²SCAN DFPT permittivity and Born charges with their ground state (6 atoms, 192 k-points, 3,200-point k-mesh for the density and further k-points of its own for the field's response): 5.5 min on 4 vCPUs (Intel Xeon).", "Our DFT code, RPA@r²SCAN dielectric matrix at one q-point with its ground state (6 atoms, 4 k-points, 669 empty bands, 150 eV screening cutoff): 8 s on 16 vCPUs (Intel Xeon).", "Our DFT code, DD-RSH-CAM single point (6 atoms, 147 k-points): 37 s on 16 vCPUs (Intel Xeon).", "Our DFT code, DD-RSH-CAM's screened stand-in single point with band energies (6 atoms, 147 k-points, bands at 1 k-point): 56 s on 16 vCPUs (Intel Xeon).", "Our DFT code, r²SCAN single point, 2 runs (6 atoms): 12 s (324 k-points) and 13 s (108 k-points) on 4 vCPUs (Intel Xeon).", "Our DFT code, r²SCAN single point with band energies, 3 runs (6 atoms): from 11 s (192 k-points, bands at 3 k-points) to 33 s (192 k-points, bands at 87 k-points) on 4 vCPUs (Intel Xeon), summing to 56 s.", "Our DFT code, HSE06 single point with band energies (6 atoms, 147 k-points, bands at 1 k-point): 38 s on 16 vCPUs (Intel Xeon).", "Our DFT code, r²SCAN DFPT Γ-point phonons, permittivity and Born charges with their ground state (6 atoms, 192 k-points, 3,200-point k-mesh for the density and further k-points of its own for the field's response): 1.7 min on 16 vCPUs (Intel Xeon).", "pydefect, finite-size charge corrections, 17 runs: 2 to 4 s each on 4 vCPUs, summing to 41 s.", "Our DFT code, DD-RSH-CAM single point of the perfect supercell for the step to the valence-band top (54 atoms, 1 k-point): 21 s on 16 vCPUs (Intel Xeon).", "Our DFT code, DD-RSH-CAM single point with band edges for the step to the valence-band top (6 atoms, 147 k-points): 13 s on 16 vCPUs (Intel Xeon).", "Its runs, timed or not, include those on the perfect crystal, and the semilocal search for the defect's structures."]}}